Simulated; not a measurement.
{"formula": "Zr6PtAl2", "space_group": "P-62m", "property": "relaxed structure and formation energy", "method": {"name": "r²SCAN", "program": "dft", "known_error": "On alloys and other crystals with few anions or none in our tests, it missed measured formation enthalpies by 0.05 eV per atom and volumes by 1.5% on average. Its competing phases and elements may have used any of our builds. Put on one zero, their energies agreed within 0.13 meV per atom in nine of ten, but about one magnetic run in fifty ended in another state."}, "notes": ["A learned potential took the relaxation's first steps, and DFT finished it. No distortion of lower symmetry was looked for, except any that an order of spins or orbitals brings, so the crystal may be unstable against one.", "The values with spin–orbit coupling rest on a further run, with no atom moved. All the others leave it out.", "The hull is built from a list of measured and predicted phases of these elements, in the same method. Most of those were relaxed by a learned potential and then loosely by DFT, which in a few left the potential's cell as it was.", "In our tests the cohesive energies of 22 transition metals missed by 0.4 eV per atom on average, and a compound carries its elements' errors in proportion.", "The states at the Fermi level are averaged over about 0.1 eV.", "A label such as Zr1 counts that element's sites, in the structure's order.", "The formation energy is relative to ω-Zr (lower in r²SCAN than its usual form), fcc Pt and fcc Al.", "Our list of phases has no other structure of this formula, so none was compared."], "values": {"formation_energy_eV_per_atom": -0.539, "energy_above_hull_meV_per_atom": 8, "cohesive_energy_eV_per_atom": 5.76, "band_gap_eV": 0.0, "states_at_fermi_level_per_eV_per_atom": 0.97, "unenhanced_sommerfeld_coefficient_mJ_per_K2_per_mol_of_atoms": 2.28, "density_g_per_cm3": 7.0, "volume_Å3_per_atom": 21.0, "magnetic_order": "none", "formation_energy_with_spin_orbit_eV_per_atom": -0.541, "band_gap_with_spin_orbit_eV": 0.0, "states_at_fermi_level_with_spin_orbit_per_eV_per_atom": 0.96, "dimensions_of_bonding": 3, "is_polar": false, "nearest_neighbours_Å": {"Zr–Pt": 2.72, "Zr–Al": 2.98}, "neighbours": {"Zr1": "4 Al at 2.98 Å, 8 Zr (2 at 3.17, 4 at 3.30 and 2 at 3.40 Å) and 1 Pt at 3.22 Å", "Zr2": "2 Pt at 2.72 Å, 2 Al at 2.98 Å and 10 Zr at 3.17 to 3.67 Å", "Pt": "9 Zr (6 at 2.72 and 3 at 3.22 Å)", "Al": "9 Zr at 2.98 Å"}, "shortest_distances_of_other_pairs_Å": {"Pt–Pt": 3.4, "Al–Al": 3.4}, "lowest_mixture_of_other_formulas": [{"formula": "Zr4Al3", "space_group": "P6/mmm", "share_of_atoms": 0.467, "formation_energy_eV_per_atom": -0.512, "structure_is_from": "the Materials Project"}, {"formula": "Zr3Pt", "space_group": "I-42m", "share_of_atoms": 0.444, "formation_energy_eV_per_atom": -0.63, "structure_is_from": "our own calculations"}, {"formula": "Zr3Al", "space_group": "Pm-3m", "share_of_atoms": 0.089, "formation_energy_eV_per_atom": -0.309, "structure_is_from": "the Materials Project"}], "energy_above_that_mixture_meV_per_atom": 8}, "structure": {"cell": {"a": 8.007, "c": 3.403}, "sites": [["Zr", "3f", 0.4019, 0, 0], ["Zr", "3g", 0.7354, 0, 0.5], ["Pt", "1a", 0, 0, 0], ["Al", "2d", "1/3", "2/3", 0.5]], "relaxed_in": "r²SCAN", "before_relaxation": {"source": "a calculated one from the Open Quantum Materials Database", "space_group": "P-62m", "cell": {"a": 8.02, "c": 3.394}, "sites": [["Zr", "3f", 0.4022, 0, 0], ["Zr", "3g", 0.7326, 0, 0.5], ["Pt", "1a", 0, 0, 0], ["Al", "2d", "1/3", "2/3", 0.5]]}}, "notes_on_the_results": {"notes": ["The relaxed crystal is itself among the listed phases, one built by analogy.", "No lower state came from starting with parallel or opposed spins."]}, "run_times": {"relaxation_and_ground_state": ["The learned potential PET-MAD, first guess at the structure, which DFT may not use (9 atoms): 11 s on 4 vCPUs (AMD EPYC).", "r²SCAN single point, 13 runs (9 atoms): from 10 s (250 k-points, light settings) to 45 s (250 k-points, spin-polarised, light settings) on 4 vCPUs (AMD EPYC), summing to 5.3 min.", "r²SCAN single point, 5 runs (spin-polarised, light settings): from 14 s (18 atoms, 5×5×5 k-mesh) to 33 s (18 atoms, 180 k-points) on 16 vCPUs (AMD EPYC), summing to 1.8 min.", "r²SCAN relaxation (9 atoms, 275 k-points, 5 steps): 27 s on 4 vCPUs (AMD EPYC).", "r²SCAN relaxation (9 atoms, 735 k-points, 4 steps): 14 s on 16 vCPUs (AMD EPYC).", "r²SCAN single point with band energies (9 atoms, 300 k-points, bands at 118 k-points): 11 s on 16 vCPUs (AMD EPYC).", "r²SCAN single point with density of states (9 atoms, 144 k-points, 1,152-point k-mesh for the density of states): 16 s on 4 vCPUs (AMD EPYC).", "r²SCAN+SOC single point with density of states (9 atoms, 144 k-points, 1,152-point k-mesh for the density of states): 24 s on 16 vCPUs (AMD EPYC).", "Together these used 66 vCPU-minutes."]}}